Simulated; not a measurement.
{"formula": "Na4Ge2S5", "space_group": "P-1", "property": "spin–orbit splittings at the band edges", "method": {"name": "r²SCAN with spin–orbit coupling", "program": "dft", "known_error": "In our tests on 11 semiconductors with no atom heavier than tellurium, r²SCAN's split-off energies were typically 5% under the measured ones (in Carrier and Wei, arXiv:cond-mat/0403409), while its gaps are usually too narrow, and its spin splittings have had only one test against measurement (Sakano et al., arXiv:1205.3005)."}, "notes": ["The bands, and so the gap, were made self-consistent with spin–orbit coupling, with no atom moved.", "The crystal has an inversion, which with time reversal keeps every level twofold, so no band's spins are split.", "Coordinates of k are in the reciprocal axes of the conventional cell.", "The remaining notes are on the crystal's structure and ground state.", "The gap in r²SCAN is typically 20 to 30% too narrow, by our tests."], "structure": {"cell": {"a": 6.795, "b": 7.787, "c": 10.201, "alpha": 73.6, "beta": 70.65, "gamma": 81.62}, "sites": [["Na", "1a", 0, 0, 0], ["Na", "1h", 0.5, 0.5, 0.5], ["Na", "2i", 0.0797, 0.4809, 0.3167], ["Na", "2i", 0.2032, 0.0011, 0.5958], ["Na", "2i", 0.2684, 0.5036, 0.8965], ["Ge", "2i", 0.3813, 0.1606, 0.1654], ["Ge", "2i", 0.4263, 0.8379, 0.2293], ["S", "2i", 0.0656, 0.2468, 0.1521], ["S", "2i", 0.1693, 0.7461, 0.4256], ["S", "2i", 0.2638, 0.2505, 0.7475], ["S", "2i", 0.3656, 0.7376, 0.0524], ["S", "2i", 0.4563, 0.2534, 0.3257]], "relaxed_in": "r²SCAN", "starting_structure": "a guess, made by putting other elements into another crystal's structure, and relaxing or resizing it with learned potentials"}, "values": {"r²SCAN_gap_without_the_coupling_eV": 2.76, "r²SCAN_gap_with_the_coupling_eV": 2.76, "valence_top_at": "zone-boundary point k = (0.5, 0.5, 0)", "conduction_bottom_at": "zone-boundary point k = (0, 0.5, 0)", "valence_spin_splitting_meV": 0, "valence_spin_splitting_coefficient_α_eV_Å": 0, "conduction_spin_splitting_meV": 0, "conduction_spin_splitting_coefficient_α_eV_Å": 0}, "ground_state": {"method": "r²SCAN", "program": "dft", "energy_above_hull_meV_per_atom": 0, "magnetic_order": "none"}, "notes_on_the_results": {"notes": ["Without the coupling, neither edge is a threefold level that lies clear of the other bands, so no split-off energy is given."]}, "run_times": {"this_property": ["r²SCAN+SOC single point with band energies (22 atoms, 24 k-points, with a search for the band edges over many further k-points): 26 s on 16 vCPUs (Intel Xeon)."]}}